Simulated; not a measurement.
{"formula": "Rb2SrSnO4", "space_group": "I-4", "property": "orbital make-up of the electronic states", "method": {"name": "r²SCAN, with Löwdin's projections of the states", "program": "our DFT code", "known_error": "In our tests on 61 crystals, our DFT code and VASP agreed within 0.05 eV on a centre and 1 point on a share nine times in ten, but another choice of orbitals often changes a share by 10 to 60% of itself, and typically moves a centre by 0.1 eV, or by 0.3 for an early metal's d and 0.7 for a metal's p."}, "notes": ["Our DFT code projects the states on free atoms' orbitals, made orthogonal by Löwdin's method, and our own script averages over energy, so counts and shares are approximate.", "A shell's centre is the mean energy of the middle 80% of its filled states, over all its element's atoms, and its marks are the means around their 10% and 90% points. Its count includes its share of the bonds, so a formally empty shell has one too.", "What a shell has below the lowest energy that is counted, as in the 2s bands of N, O and F, is left out, so its count can be short.", "Energies are from the valence-band top, and states are counted down to −12 eV, or −17 for Rb 4p and Sn 5s. A shell may have gaps between its marks, so its centre is a mean and needn't be a level. Weight in a distant band can pull a mark far out, and the centre too.", "The shares of the highest filled and the lowest empty state are means over any states that are degenerate with them. Those within 0.3 eV can differ, since a flatter band nearby can outweigh that state.", "The empty d shell of Sr is projected on for the shares, and not for the counts.", "The d shell of Sr is wide enough to take in part of the neighbours' states, so its weight in the filled states can be too high.", "These states are calculated without spin–orbit coupling, which would split Rb 4p and Sn 5p.", "The remaining notes are on the crystal's structure and ground state.", "The gap in r²SCAN is typically 20 to 30% too narrow, by our tests."], "caution": "Some of these results are doubtful; see the notes after them.", "values": {"filled_shells": {"Rb 4p": {"electrons_per_atom": 6.0, "centre_eV": -9.41, "lower_mark_eV": -9.9, "upper_mark_eV": -8.9}, "Sn 5s": {"electrons_per_atom": 0.7, "centre_eV": -4.69, "lower_mark_eV": -6.5, "upper_mark_eV": -4.6}, "Sn 5p": {"electrons_per_atom": 1.0, "centre_eV": -2.05, "lower_mark_eV": -2.2, "upper_mark_eV": -1.8}, "O 2p": {"electrons_per_atom": 5.2, "centre_eV": -0.82, "lower_mark_eV": -2.7, "upper_mark_eV": -0.1}}, "shares_within_0.3_eV_of_the_valence_band_top_percent": {"O 2p": 94, "Sr 4d": 2, "the rest": 4}, "shares_within_0.3_eV_of_the_conduction_band_bottom_percent": {"O 2p": 12, "Sn 5s": 7, "the rest": 80}, "shares_of_the_highest_filled_state_percent": {"O 2p": 95, "Sr 4d": 1, "the rest": 4}, "shares_of_the_lowest_empty_state_percent": {"O 2p": 10, "Sn 5s": 6, "the rest": 84}}, "structure": {"cell": {"a": 6.339, "c": 8.61}, "sites": [["Rb", "2a", 0, 0, 0], ["Rb", "2c", 0, 0.5, 0.25], ["Sr", "2b", 0, 0, 0.5], ["Sn", "2d", 0, 0.5, 0.75], ["O", "8g", 0.1595, 0.2869, 0.6325]], "relaxed_in": "r²SCAN", "starting_structure": "a calculated one from the Alexandria database"}, "ground_state": {"method": "r²SCAN", "program": "our DFT code", "energy_above_hull_meV_per_atom": 68, "magnetic_order": "none"}, "notes_on_the_results": {"notes": ["The highest energy at which Rb 4p holds most of the states is −8.88 eV, and the next band begins 3.95 eV above that.", "The rest of the states lies in shells that aren't named, such as most elements' outer s, or in no orbital, as between the atoms. At the conduction-band bottom it is so large that the named shells are a poor description. Most metals' empty p shells aren't projected on, so their neighbours' counts and shares take in part of that weight."]}, "run_times": {"this_property": ["Our DFT code, r²SCAN single point with density of states, 2 runs (8 atoms, 6×6×6 k-mesh, 13×13×13 k-mesh for the density of states): 38 to 52 s each on 16 vCPUs (Intel Xeon).", "Of these, the runs added for the analysis of the shells (methods run: r²SCAN) used 10 vCPU-minutes.", "Of these, the runs added for the analysis of the band edges (methods run: r²SCAN) used 14 vCPU-minutes.", "A calculation may also rest on runs that weren't added for it."]}}